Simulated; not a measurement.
{"formula": "C6H6Au2N4Sn", "space_group": "C2/c", "property": "band gap", "method": {"name": "HSE06, without phonons or spin–orbit coupling, but for the values that name the coupling", "program": "dft", "known_error": "In our tests on 150 semiconductors to which it gave 1 to 4 eV, HSE06 missed the measured gap by 0.3 eV on average, and was up to about 1 eV too narrow in ionic ones."}, "notes": ["HSE06's band edges were sought on its k-mesh, at points where the ground state's bands lie at or near their edges, and where its own levels pointed to a narrower gap. So a place that symmetry doesn't fix is usually taken from those bands, and is only rough.", "The change that spin–orbit coupling makes to the gap is from HSE06 made self-consistent with it.", "In our tests on 16 gaps under 4 eV, HSE06 with the coupling was 0.2 eV narrower than measured on average, and it can be 1 eV narrower in an ionic crystal.", "Coordinates of k are in the reciprocal axes of the conventional cell."], "caution": "The crystal's structure or ground state is in some doubt; see the notes after the results.", "values": {"band_gap_eV": 2.78, "gap_type": "indirect, but nearly direct", "valence_top_at": "Γ", "conduction_bottom_at": "zone-boundary point k = (0.5, 0.5, 0)", "least_direct_gap_eV": 2.8, "least_direct_gap_at": "near k = (0, 0.4, 0)", "band_gap_with_spin_orbit_eV": 2.61, "least_direct_gap_with_spin_orbit_eV": 2.62}, "structure": {"cell": {"a": 18.242, "b": 10.605, "c": 6.318, "beta": 109.47}, "sites": [["Au", "4a", 0, 0, 0], ["Au", "4e", 0, 0.2672, 0.25], ["Sn", "4c", 0.25, 0.25, 0], ["C", "8f", 0.099, 0.2727, 0.5014], ["C", "8f", 0.1055, 0.0674, 0.0537], ["C", "8f", 0.196, 0.3946, 0.1241], ["N", "8f", 0.1573, 0.2749, 0.6496], ["N", "8f", 0.1665, 0.1104, 0.0819], ["H", "8f", 0.1341, 0.3943, 1.0282], ["H", "8f", 0.2053, 0.3746, 0.3], ["H", "8f", 0.222, 0.4847, 0.1074]], "relaxed_in": "r²SCAN+rVV10", "starting_structure": "a measured one from the Crystallography Open Database"}, "ground_state": {"method": "r²SCAN+rVV10", "program": "dft", "energy_above_hull_meV_per_atom": 332, "band_gap_eV": 2.21, "band_gap_with_spin_orbit_eV": 2.05, "magnetic_order": "none"}, "notes_on_the_results": {"notes": ["The remaining notes are on the crystal's structure and ground state.", "Its volume ends 7% smaller than in the measured structure from which it began."]}, "run_times": {"this_property": ["HSE06 single point with band energies (38 atoms, 30 k-points, bands at 3 k-points): 51 s on 32 vCPUs (AMD EPYC).", "HSE06 single point with band energies (38 atoms, 9 k-points, bands at 3 k-points): 33 s on 16 vCPUs (AMD EPYC).", "HSE06+SOC single point with band energies (38 atoms, 9 k-points, bands at 3 k-points): 2.3 min on 32 vCPUs (AMD EPYC).", "Together these used 1.8 vCPU-hours."]}}